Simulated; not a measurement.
{"formula": "Zr5Mn4Al", "space_group": "Pmmm", "property": "relaxed structure and formation energy", "method": {"name": "r²SCAN", "program": "dft", "known_error": "On magnetic metals in our tests, it missed measured formation enthalpies by 0.08 eV per atom and volumes by 2% on average. Its competing phases and elements may have used any of our builds. Put on one zero, their energies agreed within 0.13 meV per atom in nine of ten, but about one magnetic run in fifty ended in another state."}, "notes": ["A learned potential took the relaxation's first steps, and DFT finished it. No distortion of lower symmetry was looked for, except any that an order of spins or orbitals brings, so the crystal may be unstable against one.", "The hull is built from a list of measured and predicted phases of these elements, in the same method. Most of those were relaxed by a learned potential and then loosely by DFT, which in a few left the potential's cell as it was.", "In our tests the cohesive energies of 22 transition metals missed by 0.4 eV per atom on average, and a compound carries its elements' errors in proportion.", "The states at the Fermi level are averaged over about 0.1 eV.", "A label such as Zr1 counts that element's sites, in the structure's order.", "The formation energy is relative to ω-Zr (lower in r²SCAN than its usual form), antiferromagnetic δ-Mn (lower in r²SCAN than its usual form) and fcc Al.", "r²SCAN can give a metal moments that are too large, or that the real one lacks, and can choose the wrong order.", "r²SCAN's large moments on Mn made several metals' volumes over 5% too large in our tests."], "caution": "Some of these results are doubtful; see the notes after them.", "structure": {"cell": {"a": 3.072, "b": 4.06, "c": 15.172}, "sites": [["Zr", "1a", 0, 0, 0], ["Zr", "2q", 0, 0, 0.1989], ["Zr", "2q", 0, 0, 0.3991], ["Mn", "2t", 0.5, 0.5, 0.1003], ["Mn", "2t", 0.5, 0.5, 0.2959], ["Al", "1h", 0.5, 0.5, 0.5]], "relaxed_in": "r²SCAN", "before_relaxation": {"source": "a guess, made by putting other elements into a known structure and scaling its cell", "space_group": "P4/mmm", "cell": {"a": 3.244, "c": 15.853}, "sites": [["Zr", "1a", 0, 0, 0], ["Zr", "2g", 0, 0, 0.1996], ["Zr", "2g", 0, 0, 0.3945], ["Mn", "2h", 0.5, 0.5, 0.1002], ["Mn", "2h", 0.5, 0.5, 0.3034], ["Al", "1d", 0.5, 0.5, 0.5]]}}, "values": {"formation_energy_eV_per_atom": -0.106, "energy_above_hull_meV_per_atom": 120, "cohesive_energy_eV_per_atom": 4.6, "band_gap_eV": 0.0, "states_at_fermi_level_per_eV_per_atom": 0.7, "unenhanced_sommerfeld_coefficient_mJ_per_K2_per_mol_of_atoms": 1.66, "density_g_per_cm3": 6.17, "volume_Å3_per_atom": 18.92, "magnetic_order": "antiferromagnetic", "kind_of_order_is_decided_in_this_method": true, "net_moment_μB_per_formula_unit": 0.0, "dimensions_of_bonding": 3, "is_polar": false, "nearest_neighbours_Å": {"Zr–Mn": 2.94, "Zr–Al": 2.97}, "neighbours": {"Zr1": "8 Mn at 2.97 Å and 4 Zr (2 at 3.02 and 2 at 3.07 Å) [cuboctahedron]", "Zr2": "8 Mn (4 at 2.94 and 4 at 2.95 Å) and 4 Zr (1 at 3.02, 1 at 3.04 and 2 at 3.07 Å) [cuboctahedron]", "Zr3": "4 Al at 2.97 Å, 4 Mn at 2.99 Å and 4 Zr (1 at 3.04, 1 at 3.06 and 2 at 3.07 Å) [cuboctahedron]", "Mn1": "8 Zr (4 at 2.95 and 4 at 2.97 Å) and 4 Mn (1 at 2.97, 1 at 3.04 and 2 at 3.07 Å) [cuboctahedron]", "Mn2": "8 Zr (4 at 2.94 and 4 at 2.99 Å), 3 Mn (1 at 2.97 and 2 at 3.07 Å) and 1 Al at 3.10 Å [cuboctahedron]", "Al": "8 Zr at 2.97 Å, 2 Al at 3.07 Å and 2 Mn at 3.10 Å [cuboctahedron]"}, "lowest_mixture_of_other_formulas": [{"formula": "ZrMn2", "space_group": "P6_3/mmc", "share_of_atoms": 0.6, "formation_energy_eV_per_atom": -0.171, "structure_is_from": "the Materials Project"}, {"formula": "Zr3Al", "space_group": "Pm-3m", "share_of_atoms": 0.4, "formation_energy_eV_per_atom": -0.309, "structure_is_from": "the Materials Project"}], "energy_above_that_mixture_meV_per_atom": 120}, "notes_on_the_results": {"notes": ["The crystal's relaxation began in space group P4/mmm with 10 atoms in the primitive cell, and didn't keep that symmetry.", "Another structure of this formula, one built by analogy in space group P4/m, lies 22 meV per atom below the crystal. That structure has a formation energy of −0.128 eV per atom and 19.0 Å³ per atom, and is listed with 20 atoms in its primitive cell. On its own mesh of k-points, that structure's gap is zero in r²SCAN.", "Against the structure on which the magnetic orders were first compared, the lowest one's relaxation strains the crystal by up to 15.9%."]}, "run_times": {"relaxation_and_ground_state": ["The learned potential PET-OMat, first guess at the structure, which DFT may not use (10 atoms): 8 s on 4 vCPUs (AMD EPYC).", "r²SCAN single point, 6 runs (10 atoms, spin-polarised): from 24 s (50 k-points) to 55 s (200 k-points, light settings) on 4 vCPUs (AMD EPYC), summing to 4.2 min.", "r²SCAN relaxation, 11 runs (spin-polarised): from 11 s (10 atoms, 256 k-points, 2 steps) to 2.6 min (20 atoms, 242 k-points, 12 steps) on 16 vCPUs (AMD EPYC), summing to 9.2 min.", "r²SCAN single point, 10 runs (10 atoms, spin-polarised, light settings): from 19 s to 29 s (both of those: 256 k-points) on 4 vCPUs (AMD EPYC), summing to 4.1 min.", "r²SCAN single point, 39 runs (spin-polarised): from 7 s (20 atoms, 128 k-points, light settings) to 38 s (40 atoms, 64 k-points, light settings) on 16 vCPUs (AMD EPYC), summing to 12 min.", "r²SCAN single point with band energies (20 atoms, 240 k-points, bands at 116 k-points, spin-polarised): 79 s on 16 vCPUs (AMD EPYC).", "Together these used 6.7 vCPU-hours."]}}